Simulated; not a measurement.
{"property": "energy of a planar fault", "host": "BN", "host_structure": "zinc-blende", "fault": "antiphase boundary on (1 1 0)", "condition": "−3% of normal strain", "series": ["The antiphase boundary on (1 1 0) in zinc-blende BN, by normal strain"], "definition": "The energy is the excess over the perfect crystal, for each unit of the fault's area. The two elements change places across the boundary, so that as built like atoms bond, as many of each. As it relaxed, its two sides moved 0.2 Å sideways from the ideal structure's. The strain lies along the normal, with the plane's lattice held, and the crystal free to shear. Every functional's energy is at r²SCAN's constant normal stress, and counts the work done against that, which is most of the strain's effect, so their agreement on it says little.", "method": "r²SCAN, with plane waves and PAW, in a periodic cell of 92 atoms with no vacuum, and two boundaries in its 57 Å. Its structure was searched for in the unstrained neutral crystal. The learned potential PET-MAD relaxed 4 shaken starts, and 4 in cells doubled in the plane. r²SCAN relaxed the ideal structure, the potential's lowest and a shake of the best, with the atoms and the cell's third vector free. No atom was added or removed. The best was then shaken and relaxed again with the normal strain, so a quite different form that this favours would be missed. The plane waves faded out smoothly about a cutoff of 510 eV, with Gaussian smearing of 0.01 eV, and energies are taken to zero width. It was relaxed on 11×8×1 k-points, and its energy is on 18×13×1. The DFT code's search for lower electronic states ran on each final structure, and included magnetic ones. HSE06, PBEsol and LDA repeated it as single points on r²SCAN's structures, at 480, 480 and 480 eV. The structures were scaled by 0.999 for PBEsol and 0.992 for LDA, which brings the pure host to that functional's own volume. HSE06 took the coarser mesh, and its energies add r²SCAN's change from that to the finer one. TASK gave band edges alone. There is no spin–orbit coupling, and no vibration or temperature. Neighbours are listed out to 1.91 Å, or to 1.22 times the nearest one's distance if that is more.", "known_errors": "Boundaries of this sort haven't been checked against measurements. Cells half as long again moved 14 faults' energies by 1.2 mJ/m² (0.5%) on average, and at most by 9 (2.5%). A search with about three times the starts changed none of 19 boundaries drawn at random. The effect of strain or of carriers hasn't been checked against measurements.", "fault_energy_mJ_per_m2": {"r2SCAN": 6380, "HSE06": 6307, "PBEsol": 6013, "LDA": 6171}, "agreement": "The methods agree on the sign. They span 367, or 6% of their mean size.", "band_edges": {"about": "These are one-electron levels of the repeated cell, with no exciton. Each shift is from the perfect crystal's edge, aligned by the atoms' potentials midway between faults, and a narrowing over the gap means that the bands overlap. r²SCAN looked for the edges at the crystal's valleys and along lines of the plane's zone, and the other functionals took its best k-points, which are in the cell's first two reciprocal vectors. A share is a level's within 4 Å of a fault's middle, where 26% of the atoms lie. A level that the fault binds weakly or repels depends on the faults' spacing. A shift away from the gap comes from the repetition, and a lone fault has none. Against 12 measured falls of an exciton's energy at stacking faults, HSE06's narrowing had a median error of 23% (0.03 eV). It was within 15% for six of seven faults in 4H-SiC and 78% too large for the (4,1) fault, and 31 to 52% too small in GaN, ZnO and GaAs. Other boundaries' levels weren't checked. Cells half as long again moved five narrowings by 0.02 eV (14%) on average, and more than doubled 3C-SiC's, which is polar.", "HSE06": {"perfect_gap_eV": 5.593, "narrowing_eV": 1.266, "last_filled_level": {"shift_eV": 1.226, "share_near_a_fault": 0.92, "k_in_the_plane": [0.0, 0.0]}, "first_empty_level": {"shift_eV": -0.04, "share_near_a_fault": 0.37, "k_in_the_plane": [0.5, 0.0]}}, "r2SCAN": {"perfect_gap_eV": 4.785, "narrowing_eV": 1.283, "last_filled_level": {"shift_eV": 1.237, "share_near_a_fault": 0.92, "k_in_the_plane": [0.0, 0.0]}, "first_empty_level": {"shift_eV": -0.046, "share_near_a_fault": 0.38, "k_in_the_plane": [0.5, 0.0]}}, "TASK": {"perfect_gap_eV": 5.197, "narrowing_eV": 1.482, "last_filled_level": {"shift_eV": 1.42, "share_near_a_fault": 0.92, "k_in_the_plane": [0.0, 0.0]}, "first_empty_level": {"shift_eV": -0.062, "share_near_a_fault": 0.41, "k_in_the_plane": [0.5, 0.0]}}, "agreement_on_the_narrowing": "The methods agree on the sign. They span 0.216, or 16% of their mean size."}, "at_the_fault_r2SCAN": {"energy_for_each_cell_of_the_plane_meV": 3668.8, "area_of_that_cell_ang2": 9.21, "on_the_coarser_mesh_mJ_per_m2": 6380, "expansion_along_the_normal_ang": 0.061, "nearest_inequivalent_atoms": [{"element": "N", "height_ang": -4.37, "neighbours_ang": "2 B at 1.531, 2 B at 1.561", "bader_charge_e": -2.28}, {"element": "B", "height_ang": -4.36, "neighbours_ang": "1 N at 1.535, 1 N at 1.541, 2 N at 1.561", "bader_charge_e": 2.27}, {"element": "B", "height_ang": -3.13, "neighbours_ang": "1 N at 1.519, 1 N at 1.532, 2 N at 1.561", "bader_charge_e": 2.28}, {"element": "N", "height_ang": -3.12, "neighbours_ang": "2 B at 1.540, 2 B at 1.561", "bader_charge_e": -2.26}, {"element": "N", "height_ang": -1.91, "neighbours_ang": "2 B at 1.521, 2 B at 1.554", "bader_charge_e": -2.28}, {"element": "B", "height_ang": -1.88, "neighbours_ang": "1 N at 1.540, 1 N at 1.549, 2 N at 1.554", "bader_charge_e": 2.27}, {"element": "B", "height_ang": -0.65, "neighbours_ang": "1 N at 1.523, 2 N at 1.577, 1 B at 1.654", "bader_charge_e": 1.52}, {"element": "N", "height_ang": -0.65, "neighbours_ang": "1 N at 1.492, 1 B at 1.549, 2 B at 1.577", "bader_charge_e": -1.53}]}, "perfect_crystal_r2SCAN": {"space_group": "F-43m (216)", "unstrained_cell_to_which_the_indices_refer": {"a_ang": 3.61, "b_ang": 3.61, "c_ang": 3.61, "alpha": 90.0, "beta": 90.0, "gamma": 90.0}, "bulk_modulus_at_fixed_shape_and_sites_GPa": 391, "unstrained_gap_eV": 5.0, "stress_xx_yy_zz_GPa_tension_positive": [-0.9, -5.7, -32.2], "atoms": [{"element": "B", "neighbours_ang": "2 N at 1.533, 2 N at 1.562", "bader_charge_e": 2.27}, {"element": "N", "neighbours_ang": "2 B at 1.533, 2 B at 1.562", "bader_charge_e": -2.27}]}, "structure_r2SCAN": {"space_group": "Pmma (51)", "cell_ang": [[2.552, 0.0, 0.0], [0.0, 3.61, 0.0], [0.0, 0.0, 57.067]], "atoms_ang": ["B 1.277 1.911 0.559", "N 0.001 2.811 0.559", "B 0.001 0.106 1.797", "N 1.277 1.006 1.797", "B 1.277 1.911 3.035", "N 0.001 2.811 3.035", "B 0.001 0.106 4.273", "N 1.277 1.006 4.272", "B 1.277 1.911 5.510", "N 0.001 2.811 5.511", "B 0.001 0.106 6.750", "N 1.277 1.006 6.748", "B 1.277 1.910 7.985", "N 0.001 2.810 7.989", "B 0.001 0.107 9.228", "N 1.277 1.006 9.220", "B 1.277 1.910 10.457", "N 0.001 2.808 10.473", "B 0.001 0.119 11.708", "N 1.277 1.006 11.677", "B 1.277 1.862 12.936", "N 0.001 2.789 12.940", "N 0.001 -0.083 14.236", "B 1.277 0.844 14.240", "N 1.277 1.700 15.499", "B 0.001 2.587 15.468", "N 0.001 -0.102 16.703", "B 1.277 0.796 16.719", "N 1.277 1.700 17.956", "B 0.001 2.599 17.948", "N 0.001 -0.104 19.187", "B 1.277 0.796 19.191", "N 1.277 1.701 20.429", "B 0.001 2.600 20.427", "N 0.001 -0.104 21.665", "B 1.277 0.796 21.666", "N 1.277 1.701 22.904", "B 0.001 2.600 22.903", "N 0.001 -0.104 24.141", "B 1.277 0.796 24.141", "N 1.277 1.700 25.379", "B 0.001 2.600 25.379", "N 0.001 -0.104 26.617", "B 1.277 0.795 26.617", "N 1.277 1.700 27.855", "B 0.001 2.600 27.855", "N 0.001 -0.104 29.093", "B 1.277 0.795 29.093", "N 1.277 1.700 30.331", "B 0.001 2.600 30.331", "N 0.001 -0.104 31.569", "B 1.277 0.796 31.568", "N 1.277 1.701 32.806", "B 0.001 2.600 32.807", "N 0.001 -0.104 34.045", "B 1.277 0.796 34.044", "N 1.277 1.701 35.281", "B 0.001 2.600 35.283", "N 0.001 -0.104 36.523", "B 1.277 0.796 36.519", "N 1.277 1.700 37.754", "B 0.001 2.599 37.761", "N 0.001 -0.102 39.006", "B 1.277 0.796 38.990", "N 1.277 1.700 40.211", "B 0.001 2.587 40.241", "N 0.001 -0.083 41.473", "B 1.277 0.844 41.470", "B 1.277 1.862 42.773", "N 0.001 2.789 42.770", "B 0.001 0.119 44.002", "N 1.277 1.006 44.033", "B 1.277 1.910 45.253", "N 0.001 2.808 45.237", "B 0.001 0.107 46.482", "N 1.277 1.006 46.490", "B 1.277 1.910 47.725", "N 0.001 2.810 47.721", "B 0.001 0.106 48.960", "N 1.277 1.006 48.962", "B 1.277 1.911 50.199", "N 0.001 2.811 50.198", "B 0.001 0.106 51.437", "N 1.277 1.006 51.437", "B 1.277 1.911 52.675", "N 0.001 2.811 52.675", "B 0.001 0.106 53.913", "N 1.277 1.006 53.913", "B 1.277 1.911 55.151", "N 0.001 2.811 55.151", "B 0.001 0.106 56.388", "N 1.277 1.006 56.388"]}, "run_times": ["r²SCAN relaxation of the perfect crystal, in the DFT code (2 atoms): 6 s on 8 vCPUs (AMD EPYC).", "a search of a boundary's structures on the learned potential PET-MAD (92 atoms): 95 s on 16 vCPUs (AMD EPYC).", "r²SCAN relaxation of a fault, with single points of it and of the perfect crystal, in the DFT code (92 atoms): 1,426 s on 16 vCPUs (AMD EPYC).", "r²SCAN relaxation of a fault under its strain or carriers, with single points of it and of the perfect crystal, in the DFT code (92 atoms): 1,159 s on 16 vCPUs (AMD EPYC).", "HSE06 single points on r²SCAN's structures, in the DFT code (92 atoms): 533 s on 32 vCPUs (Intel Xeon).", "PBEsol search for the perfect crystal's volume, in the DFT code (2 atoms): 4 s on 8 vCPUs (AMD EPYC).", "PBEsol single points on r²SCAN's structures, in the DFT code, 2 runs (92 atoms): 74 to 89 s each on 16 vCPUs (AMD EPYC, Intel Xeon).", "LDA search for the perfect crystal's volume, in the DFT code (2 atoms): 3 s on 8 vCPUs (AMD EPYC).", "LDA single points on r²SCAN's structures, in the DFT code, 2 runs (92 atoms): 42 to 65 s each on 16 vCPUs (AMD EPYC).", "TASK single points on r²SCAN's structures, in the DFT code, 2 runs (92 atoms): 136 to 364 s each on 16 vCPUs (Intel Xeon)."]}